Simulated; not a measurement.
{"formula": "Ge", "space_group": "Fd-3m", "property": "the electronic and static permittivities, Born charges and optical vibrations at Γ", "method": {"name": "the dielectric response, starting from the crystal as relaxed in r²SCAN0", "program": "our DFT code", "as_run": ["Our DFT code calculated the response to a field and the vibrations at Γ by perturbation theory in r²SCAN0, for the relaxed crystal."], "in_general": "Perturbation theory gives the electronic permittivity and, except in most magnets, the Born charges. Where it can't take the ground state's functional, another stands in. Harmonic vibrations give the ions' part. Against measurements, r²SCAN's electronic permittivity was typically 5% off (HSE06's 2%), at worst 31% high or 66% low, and the top frequency 3%. Across 120 crystals, r²SCAN's static permittivity was typically 4% off below 20, and 21% above. Our DFT code gives the electrons' response and force constants. A repeat uses VASP. Our own scripts take slopes where runs give only forces or Berry phases, impose symmetry and sum rules, find the modes, and apply Gonze and Lee's formulas."}, "notes": ["Our DFT code calculated the response to a field and the vibrations at Γ by perturbation theory in r²SCAN0, for the relaxed crystal.", "The Born charges are zero by symmetry."], "caution": "Some of these results are doubtful; see the notes after them.", "structure": {"origin_choice": 2, "cell": {"a": 5.639}, "sites": [["Ge", "8a", 0.125, 0.125, 0.125]], "relaxed_in": "r²SCAN0", "starting_structure": "a measured one from the Crystallography Open Database"}, "values": {"electronic_permittivity": null, "static_permittivity": null, "refractive_index": null, "birefringence": null, "lowest_optical_vibration_at_Γ_in_cm⁻¹": null, "highest_vibration_at_Γ_without_the_longitudinal_shift_in_cm⁻¹": null, "highest_vibration_at_Γ_with_the_longitudinal_shift_in_cm⁻¹": null}, "notes_on_the_results": {"notes": ["This tool's values are printed only as calculated, and are too unsure to count as results. The response to a field didn't converge with the k-points of our usual mesh, nor with those of a finer one.", "Electronic permittivity ε∞, with the ions held: 13.23. Well below the gap and above the vibrations, the mean gives a refractive index of 3.637.", "No vibration is polar, so the static permittivity is the same.", "Optical vibrations at Γ in cm⁻¹: 312 (×3)."], "on_the_method": {"caveats": ["This tool's values are printed only as calculated, and are too unsure to count as results."]}}, "run_times": {"this_calculation": ["Our DFT code, r²SCAN0 DFPT Γ-point phonons with their ground state (2 atoms, 1,024 k-points): 28 s on 32 vCPUs (AMD EPYC).", "Our DFT code, r²SCAN0 single point (2 atoms, 6×6×6 k-mesh): 6 s on 16 vCPUs (Intel Xeon).", "Our DFT code, r²SCAN0 DFPT permittivity and Born charges with their ground state, 2 runs (2 atoms): 31 s (6×6×6 k-mesh) and 48 s (9×9×9 k-mesh) on 16 vCPUs (Intel Xeon).", "Together these used 38 vCPU-minutes."]}}